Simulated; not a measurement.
{"formula": "Ag2WO4", "space_group": "Fd-3m", "property": "the gap in a hybrid that is tuned to an exact condition in this crystal", "method": {"name": "an optimally tuned hybrid, starting from the crystal as relaxed in r²SCAN", "program": "Our DFT code; Quantum ESPRESSO 7.5 and the patched development version 8.0dev_s227 for the tuning; Wannier90 4.0.3", "run_in": "an optimally tuned hybrid with spin–orbit coupling", "in_general": "It is a PBE-based variant of Wing et al.'s hybrid (arXiv:2012.03278). Exact exchange has a share 1/ε∞ at long range. At short range it is tuned until removing an electron from a valence Wannier function costs its level's depth. Elements beyond Ni bring spin–orbit coupling. On 16 simple solids' measured cells, ours missed measured gaps by 0.13 eV on average, 0.4 at worst, allowing for omitted zero-point motion. Quantum ESPRESSO gives the energies, Wannier90 the function, pydefect the images' term and our DFT code the bands. Our own scripts find the share and the function's level and spread, and take spin–orbit coupling and off-mesh edges from a simpler hybrid.", "caveats": ["With r²SCAN's permittivity in place of a hybrid's, this version's gaps lay 0.1 eV under the published method's on average in 16 solids, and 0.3 eV under at most."]}, "notes": ["The crystal as relaxed in r²SCAN was calculated, with no atom moved, in a hybrid based on PBE whose share of exact exchange changes smoothly with the distance between electrons, from one value to another, and is half-way at 1.3 Å. That distance, set by a range parameter of 0.2 per bohr, is held fixed. Quantum ESPRESSO and Wannier90 tuned the share, and our DFT code gave the bands.", "None of the solids behind this hybrid's stated error has an element beyond Ba, so its error here may be larger."], "caution": "Some of these results are doubtful; see the notes after them.", "values": {"band_gap_by_the_optimally_tuned_hybrid_in_eV": 4.7, "excess_of_the_least_direct_gap_over_the_band_gap_by_the_optimally_tuned_hybrid_in_eV": 0, "tuned_share_of_exact_exchange_at_short_range_in_%": 41.4, "spread_of_the_Wannier_function_that_it's_tuned_on_in_Å²": 0.74}, "structure": {"origin_choice": 2, "cell": {"a": 9.345}, "sites": [["Ag", "16c", 0, 0, 0], ["W", "8b", 0.375, 0.375, 0.375], ["O", "32e", 0.2646, 0.2646, 0.2646]], "relaxed_in": "r²SCAN", "starting_structure": "a calculated one from the Open Quantum Materials Database"}, "notes_on_the_results": {"notes": ["At long range the share is 23.1%, the inverse of the electronic permittivity, which by perturbation theory in r²SCAN is 4.34.", "The share at short range was tuned on a Wannier function of the topmost isolated valence bands (22 per formula unit). Of the functions nearest to Ag, which make up 56% of the levels near the valence top, it had the highest mean level in a first trial. Its centre is at Ag, and its spread is 0.74 Å². The functions nearest to O make up 44%, and tuning on one of them could move the gap by a few tenths of an eV or more.", "In exact theory, taking an electron out of the highest filled level costs just that level's depth. A solid's bands are too spread out to show whether a hybrid obeys this, so it is asked of the function. In a cell of 56 atoms, with 0.51 eV added for the hole's periodic images, taking the electron out cost 0.62 eV more than the depth at a share of 29%, and 0.02 eV more than the depth at a share of 41%. A straight line through those gives the tuned share, 41.4%. An error of a tenth in the images' term would move that by 1.0 points.", "Band gap in the tuned hybrid, with spin–orbit coupling: 4.70 eV, direct, at Γ. Without the coupling the band gap is 4.79 eV."]}, "run_times": {"this_calculation": ["Our DFT code, r²SCAN DFPT permittivity and Born charges with their ground state (14 atoms, 4×4×4 k-mesh, further k-points of its own for the field's response): 26 s on 4 vCPUs (AMD EPYC).", "pydefect, image-charge correction: 3 s on 4 vCPUs (AMD EPYC).", "Our DFT code, PBE-based global hybrid single point (14 atoms, 4×4×4 k-mesh): 24 s on 16 vCPUs (Intel Xeon).", "Our DFT code, range-separated hybrid single point (14 atoms, 4×4×4 k-mesh): 27 s on 16 vCPUs (Intel Xeon).", "Our DFT code, r²SCAN+SOC single point with band energies (14 atoms, 3×3×3 k-mesh, with a search for the band edges over many further k-points): 9 s on 16 vCPUs (Intel Xeon).", "Our DFT code, PBE-based global hybrid+SOC single point (14 atoms, 4×4×4 k-mesh): 5.0 min on 16 vCPUs (Intel Xeon)."]}}